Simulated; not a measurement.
{"formula": "LaYO3", "space_group": "Ibca", "property": "barrier to an ion's migration", "of": {"ion": "O", "charge": -2, "mechanism": "vacancy", "path": "the easiest that leads in all three directions"}, "method": {"name": "r²SCAN in a supercell, on paths from nudged elastic bands in the learned potential PET-MAD", "program": "The DFT code, with UPET 0.3.1 and ASE 3.30 for the paths", "known_error": "For doubly charged ions in crystals without moments we have compared only four barriers with measurements, which plain r²SCAN missed by 0.1 to 0.3 eV, three of them too low."}, "notes": ["The barrier is the least energy, above the lowest form of one isolated vacancy, at which the hops that were found join into one network in three directions. The energy to make the vacancy, its binding to other defects, and zero-point motion are left out.", "The supercell has 80 atoms and repeats every 11.0 Å, with the crystal's lattice held. The vacancy is made by removing O²⁻, against a uniform background charge, so no polaron goes with it.", "The potential's own figures and the hops' lengths come from structures that the learned potential PET-MAD relaxed and DFT didn't. The potential was trained on r²SCAN, and has no notion of charge.", "Within one search, any second potential only recalculates the energies, with no atom moved, and its figures aren't given here.", "An element's sites are numbered in the order in which the structure lists them.", "The search follows a limited number of forms and hops, and can miss a lower path.", "Fixed settings of the search for hops, unless a run says otherwise: BFGS relaxes the defect's forms to 0.015 eV/Å or for 150 steps, whichever comes first. Each hop is first relaxed halfway along, in up to 5 of the roomiest ways past the atoms in between. Only hops that may bear on a barrier, and a few more, get a band, by one of those ways. Another way gets one only if its middle lies below that band's top, so a lower way can be missed. A band starts with 5 to 9 images between its ends, and has springs of 1 eV/Å² and the improved tangent. FIRE moves it to 0.3 eV/Å or for 25 steps, and then, with its top image climbing and looser limits for the others, to 0.04 eV/Å or for 80 steps. A band that passes a resting place is split there. A top image that hasn't settled is then moved on its own, by BFGS. A hop is given up if its ends relax to other places, if over 0.12 eV/Å is left on its top image, or if an atom jumps over 2.2 Å between images. In a larger cell BFGS relaxes each form and saddle to 0.01 eV/Å or for 110 steps, with a saddle kept from moving along its band. Any band still running 120 minutes into the search is stopped, and so is any relaxation at 180 minutes.", "Fixed settings of DFT's correction of a hop: it takes up to 10 quasi-Newton steps, which start from the potential's force constants and move no atom over 0.2 Å. They end once the next is predicted to change the energy by under 0.02 eV, or 0.06 after the last that is allowed, and that change is added. A saddle whose first forces reach 0.15 eV/Å (rms) is also tested by a step off it, if any step is left.", "The remaining notes are on the crystal's structure and ground state.", "The gap in r²SCAN is typically 20 to 30% too narrow, by our tests."], "caution": "Some of these results are doubtful; see the notes after them.", "structure": {"cell": {"a": 10.971, "b": 10.992, "c": 11.023}, "sites": [["La", "8a", 0, 0, 0], ["La", "8d", 0.25, 0.2236, 0], ["Y", "8c", 0.2182, 0, 0.25], ["Y", "8e", 0, 0.25, 0.2779], ["O", "16f", 0.098, 0.142, 0.1342], ["O", "16f", 0.1308, 0.1037, 0.8497], ["O", "16f", 0.1404, 0.1262, 0.3907]], "relaxed_in": "r²SCAN", "starting_structure": "an ordered model of a disordered alloy, made by putting other elements into a structure from the Materials Project or the Crystallography Open Database and relaxing it with the learned potential PET-OMat"}, "values": {"barrier_in_all_three_directions_eV": 0.87, "hops_calculated_in_DFT": [{"between": "O3 and O3", "length_Å": 3.41, "direction": "along ⟨101⟩", "saddle_above_the_lowest_form_eV": 0.54}, {"between": "the split form on O1/O1 and O3", "atoms_move_in_step": false, "atoms_move_by_Å": [2.87, 1.66], "saddle_above_the_lowest_form_eV": 0.86}, {"between": "O1 and O3", "length_Å": 2.87, "saddle_above_the_lowest_form_eV": 0.86}, {"between": "the split form on O1/O1 and O3", "atoms_move_by_Å": [3.0, 1.66], "saddle_above_the_lowest_form_eV": 0.87}, {"between": "O1 and O3", "length_Å": 3.0, "saddle_above_the_lowest_form_eV": 0.94}], "energy_above_the_lowest_form_eV": {"the split form on O1/O1": 0.0, "O1": 0.16, "O2": 0.25, "O3": 0.35}, "neighbours_of_the_ion_that_moves_farthest": {"at_the_limiting_saddle": "1 Y at 2.11 Å and 2 La at 2.21 to 2.45 Å", "nearest_other_atom_there": "O at 2.77 Å", "nearest_Y_there_had_they_not_moved": "1.86 Å", "nearest_Y_when_it_is_on_its_lattice_site": "2 at 2.25 to 2.40 Å"}, "by_the_learned_potential_alone": {"barrier_in_all_three_directions_without_size_correction_eV": null, "energies_along_the_limiting_hop_without_size_correction_eV": [0.0, 0.11, 0.36, 0.71, 0.89, 0.58, 0.19], "limiting_hop_bows_by_Å": 0.6}}, "ground_state": {"method": "r²SCAN", "program": "dft", "energy_above_hull_meV_per_atom": 32, "magnetic_order": "none"}, "notes_on_the_results": {"notes": ["As the potential relaxes it in this supercell, without DFT, the vacancy is split, with one O between two empty sites, O1 and O1, that lie 3.20 Å apart (that O has 1 Y at 2.16 Å and 4 La at 2.79 to 2.88 Å). It is 0.15 eV higher at O1, 0.16 eV higher at O2 and 0.19 eV higher at O3.", "The barrier isn't corrected for the strain between the defect and its periodic copies, which is often worth 0.1 eV. The potential's correction, from a cell of 320 atoms (19.0 Å), wasn't applied, since its energies shift there against each other by up to 0.32 eV, which is more than strain would explain, so the cell's size may matter more than usual. By a sum over point charges, the charge's interaction with its copies makes the barrier too high by about 0.6 eV divided by the static permittivity, which wasn't calculated.", "On the potential's vacancy and saddle, r²SCAN found forces of 0.10 eV/Å (rms). Relaxing them in r²SCAN moved atoms by up to 0.12 Å. That took 1 step for the vacancy and 1 step for the saddle.", "Of 33 candidate hops, the potential has a finished band for 21. With no correction for the cell's size, it has the limiting hop's top at 0.89 eV. The lowest hops that this calculation left to the potential are one from the split form on O1/O1 to O1, of 1.66 Å along ⟨221⟩, with its top at 0.16 eV; one from O2 to O2, of 3.17 Å along ⟨011⟩, at 0.91 eV; one from the split form on O1/O1 to O2, in which 2 atoms move, but not in step, by 3.01 and 1.66 Å, at 1.06 eV. Those with no finished band include one from O1 to O3, of 3.75 Å along ⟨101⟩, whose roughly relaxed middle lies at 1.33 eV.", "The easiest path, which crosses the crystal along a, takes 0.86 eV, by a calculation that rests partly on structures which only the potential relaxed.", "The potential's own barrier has no value, since the vacancy's forms shift against each other by 0.32 eV between supercells of 80 and 320 atoms. Taken as they stand, its energies give 0.89 eV in this supercell.", "The remaining notes are on the crystal's structure and ground state.", "Another structure of this formula, one from the Materials Project in space group Pnma, lies 16 meV per atom below the crystal."]}, "run_times": {"this_property": ["The learned potential PET-MAD, relaxations and nudged elastic bands for a vacancy's hops, then single points of the smaller cell in PET-OMat (79 atoms, at least 21 paths, minima and saddles relaxed again with 319 atoms): 15 min on 16 vCPUs (AMD EPYC).", "The learned potential PET-MAD, finite-difference Hessian to precondition DFT's steps, 9 runs (79 atoms): 47 s to 1.7 min each on 4 vCPUs, summing to 13 min.", "r²SCAN single point, 21 runs (79 atoms, 1 k-point, charged cell): 23 to 37 s each on 4 vCPUs (AMD EPYC), summing to 11 min.", "Together these used 5.7 vCPU-hours."]}}